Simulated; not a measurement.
{"formula": "BaIn2Ge", "space_group": "Cmcm", "property": "relaxed structure and formation energy", "method": {"name": "r²SCAN", "program": "dft", "known_error": "On alloys and other crystals with few anions or none in our tests, it missed measured formation enthalpies by 0.05 eV per atom and volumes by 1.5% on average. Its competing phases and elements may have used any of our builds. Put on one zero, their energies agreed within 0.13 meV per atom in nine of ten, but about one magnetic run in fifty ended in another state."}, "notes": ["A learned potential took the relaxation's first steps, and DFT finished it. No distortion of lower symmetry was looked for, except any that an order of spins or orbitals brings, so the crystal may be unstable against one.", "The hull is built from a list of measured and predicted phases of these elements, in the same method. Most of those were relaxed by a learned potential and then loosely by DFT, which in a few left the potential's cell as it was.", "The states at the Fermi level are averaged over about 0.1 eV.", "A label such as In1 counts that element's sites, in the structure's order.", "The formation energy is relative to bcc Ba, tetragonal In and diamond Ge.", "Our list of phases has no other structure of this formula, so none was compared."], "values": {"formation_energy_eV_per_atom": -0.465, "energy_above_hull_meV_per_atom": 92, "cohesive_energy_eV_per_atom": 3.14, "band_gap_eV": 0.0, "states_at_fermi_level_per_eV_per_atom": 0.33, "unenhanced_sommerfeld_coefficient_mJ_per_K2_per_mol_of_atoms": 0.79, "density_g_per_cm3": 6.05, "volume_Å3_per_atom": 30.17, "magnetic_order": "none", "dimensions_of_bonding": 3, "is_polar": false, "nearest_neighbours_Å": {"In–Ge": 2.7, "Ba–In": 3.58}, "neighbours": {"Ba": "10 In at 3.58 to 3.83 Å and 4 Ge at 3.81 Å [1 more Ge at 4.08 Å]", "In1": "1 Ge at 2.70 Å, 2 In at 2.78 Å and 6 Ba (2 at 3.76 and 4 at 3.83 Å)", "In2": "4 Ge (2 at 2.84 and 2 at 2.92 Å), 4 In at 3.57 Å and 4 Ba (2 at 3.58 and 2 at 3.81 Å)", "Ge": "5 In (1 at 2.70, 2 at 2.84 and 2 at 2.92 Å) and 4 Ba at 3.81 Å [1 more Ba at 4.08 Å]"}, "lowest_mixture_of_other_formulas": [{"formula": "BaIn4", "space_group": "I4/mmm", "share_of_atoms": 0.625, "formation_energy_eV_per_atom": -0.513, "structure_is_from": "the Materials Project"}, {"formula": "BaGe2", "space_group": "Pnma", "share_of_atoms": 0.375, "formation_energy_eV_per_atom": -0.631, "structure_is_from": "the Materials Project"}], "energy_above_that_mixture_meV_per_atom": 92}, "structure": {"cell": {"a": 5.22, "b": 18.982, "c": 4.873}, "sites": [["Ba", "4c", 0, 0.1079, 0.25], ["In", "4c", 0, 0.4649, 0.25], ["In", "4c", 0, 0.7541, 0.25], ["Ge", "4c", 0, 0.3228, 0.25]], "relaxed_in": "r²SCAN", "before_relaxation": {"source": "a calculated one from the Alexandria database", "space_group": "Cmcm", "cell": {"a": 5.242, "b": 19.334, "c": 4.894}, "sites": [["Ba", "4c", 0, 0.1062, 0.25], ["In", "4c", 0, 0.4644, 0.25], ["In", "4c", 0, 0.7553, 0.25], ["Ge", "4c", 0, 0.3236, 0.25]]}}, "notes_on_the_results": {"notes": ["No moments survive from a start with parallel spins."]}, "run_times": {"relaxation_and_ground_state": ["The learned potential PET-MAD, first guess at the structure, which DFT may not use (8 atoms): 12 s on 4 vCPUs (AMD EPYC).", "r²SCAN single point, 4 runs (8 atoms): from 7 s (128 k-points, light settings) to 17 s (384 k-points) on 4 vCPUs (AMD EPYC), summing to 49 s.", "r²SCAN relaxation, 2 runs (8 atoms, 5 steps): 10 s (160 k-points) and 11 s (384 k-points) on 16 vCPUs (AMD EPYC).", "r²SCAN single point with band energies (8 atoms, 224 k-points, bands at 177 k-points): 11 s on 16 vCPUs (AMD EPYC).", "Together these used 13 vCPU-minutes."]}}